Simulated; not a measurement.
{"formula": "CoSbS3", "space_group": "Pnma", "property": "point defect", "of": {"defect": "interstitial S"}, "method": {"name": "r²SCAN supercell at one k-point, searched from several starting structures in PBEsol, corrected for its size, and set against HSE06's band edges", "program": "VASP 6.6.1, with our DFT code for the band edges and the permittivity, and pydefect 0.10.1 for the correction"}, "notes": ["Charges from 0 to −2 were calculated, in a supercell of 80 atoms whose images lie 11.1 Å apart. There, at one mean-value k-point, away from Γ, VASP relaxed ten defect structures with PBEsol, and then, with r²SCAN, the best at each charge that the defect held. A relaxation stops, often at its first step in the second functional, once it is predicted to gain under 4 meV more in the first or 8 meV in the second, and that gain is counted. One that runs out of steps may have up to 50 meV left. The size correction (after Kumagai and Oba) uses a static permittivity of 19 to 62 by axis.", "Only its likeliest places were calculated, so a lower one may have been missed. Only the nearest neighbours are listed, so longer bonds may be left out. HSE06 may make the gap of a non-magnetic compound of Co far too wide, as it does pyrite's by over 1 eV, so levels may lie nearer one edge or both than is given. The edges' error also passes into the formation energies of charged states, and of those with a shallow or localised carrier."], "caution": "Some of these results are doubtful; see the notes after them.", "values": {"host_band_gap_eV": 1.05, "stable_charges": [0], "further_charges_may_be_stable": true, "transition_levels": [], "formation_energy_with_fermi_level_at_valence_band_top_eV": {"0": 1.75}, "formation_energy_with_fermi_level_in_mid_gap_eV": 1.75, "growth_for_these_energies": {"favours_the_defect": "most", "chemical_potentials_from_elements_at_0_K_eV": {"S": -0.18}, "in_equilibrium_with": ["the phases into which the crystal would decompose, in its place", "solid CoS₂ from the Materials Project", "solid Co₃S₄ from the Materials Project"]}}, "structure": {"cell": {"a": 8.502, "b": 3.537, "c": 12.551}, "sites": [["Co", "4c", 0.1565, 0.25, 0.0463], ["Sb", "4c", 0.0191, 0.25, 0.6653], ["S", "4c", 0.1831, 0.25, 0.4925], ["S", "4c", 0.2813, 0.25, 0.2067], ["S", "4c", 0.4991, 0.25, 0.5969]], "relaxed_in": "r²SCAN", "starting_structure": "a calculated one from the Alexandria database"}, "ground_state": {"method": "r²SCAN", "program": "our DFT code", "energy_above_hull_meV_per_atom": 36, "magnetic_order": "none"}, "notes_on_the_results": {"notes": ["Aligned by the mean electrostatic potential, HSE06's valence-band top lies 0.39 eV below r²SCAN's, and its conduction-band bottom 0.20 eV above r²SCAN's, whose gap is 0.46 eV with the supercell's settings. These values leave out spin–orbit coupling, which hardly changes the ground state's gap. Unless it is said below, a deep level stays put while those edges move, so its depth changes by that edge's shift.", "The defect is neutral at every Fermi level, with no level in the gap.", "At a charge of 0, it has 1 S at 2.01 Å.", "These energies put the crystal 36 meV per atom above its competing phases of other formulas, so it is taken as level with them, which narrows the chemical potentials' range or fixes them. From its element at 0 K, whatever else that would form, it costs 0.18 eV less.", "No run was made at a positive charge, since the search stops where PBEsol shows no level of the defect's own for more holes, so such a state isn't ruled out.", "With the Fermi level at the valence-band top, the formation energy is 4.22 eV at a charge of −1 and 5.04 eV at −2. By these runs those charges are never stable, and in a larger cell the defect may not keep them.", "The remaining notes are on the crystal's structure and ground state.", "In r²SCAN, a gap as narrow as this crystal's is often half the real one, or less."], "on_the_method": {"known_error": "This sort of defect wasn't checked systematically, but donors' levels deeper than 0.1 eV were 0.4 eV from measured ones on average, and anion vacancies' 0.6 eV; formation energies were 0.5 eV off for Schottky and Frenkel pairs, nearly all in halides, and a like calculation of neutral oxygen vacancies was 0.8 eV off."}}, "run_times": {"this_property": ["Our DFT code, r²SCAN single point (20 atoms, 32 k-points): 16 s on 4 vCPUs (Intel Xeon).", "Our DFT code, r²SCAN single point (20 atoms, 165 k-points): 17 s on 16 vCPUs (Intel Xeon).", "Our DFT code, HSE06 single point with band energies (20 atoms, 48 k-points, bands at 5 k-points): 94 s on 32 vCPUs (AMD EPYC).", "Our DFT code, r²SCAN single point with band energies (20 atoms, 64 k-points, bands at 4 k-points): 33 s on 4 vCPUs (Intel Xeon).", "Our DFT code, r²SCAN DFPT Γ-point phonons, permittivity and Born charges with their ground state (20 atoms, 60 k-points, further k-points of its own for the field's response): 5.7 min on 16 vCPUs (Intel Xeon).", "Our DFT code, r²SCAN DFPT Γ-point phonons with their ground state (20 atoms, 240 k-points): 4.7 min on 16 vCPUs (Intel Xeon).", "pydefect, finite-size charge corrections, 6 runs: 2 to 4 s each on 4 vCPUs (Intel Xeon), summing to 14 s.", "Its runs, timed or not, include those on the perfect crystal, and any on an element, but not those behind its hull of competing phases."]}}